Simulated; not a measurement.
{"formula": "C13H16O2", "space_group": "P-1", "property": "refractive index and optical absorption", "method": {"name": "r²SCAN+rVV10 by independent particles, moved to HSE06's gap, without excitons, local fields, phonons or spin–orbit coupling", "program": "dft", "known_error": "In our tests on three crystals of molecules or rare-gas atoms the refractive index was 6 to 9% too high, partly because their relaxed cells are denser than the measured ones."}, "notes": ["Local fields, which are strong in a molecule or a molecular ion, would lower the index most along its bonds, and can halve the birefringence, though they hardly changed a carbonate's.", "The onsets rest on HSE06's gap, which is too narrow in such crystals, and leave out excitons, which lower a real edge and so take back much of that error, or reverse it. In our two tests, that gap lay 0.3 and 0.4 eV above the measured edge of absorption.", "Coordinates of k are in the reciprocal axes of the conventional cell.", "The remaining notes are on the crystal's structure and ground state.", "In a crystal of molecules, the gap in r²SCAN+rVV10 was typically 35 to 45% narrower than by G₀W₀ in our tests."], "structure": {"cell": {"a": 5.766, "b": 7.526, "c": 11.662, "alpha": 79.23, "beta": 81.88, "gamma": 89.39}, "sites": [["C", "2i", 0.0688, 0.2187, 0.3437], ["C", "2i", 0.0651, 0.8042, 0.8333], ["C", "2i", 0.0862, 0.1192, 0.259], ["C", "2i", 0.0837, 0.7282, 0.0296], ["C", "2i", 0.1037, 0.6378, 0.6803], ["C", "2i", 0.187, 0.6498, 0.7803], ["C", "2i", 0.2198, 0.4955, 0.6199], ["C", "2i", 0.2255, 0.1545, 0.4339], ["C", "2i", 0.2449, 0.963, 0.2769], ["C", "2i", 0.2824, 0.8632, 0.9701], ["C", "2i", 0.3511, 0.9912, 0.3881], ["C", "2i", 0.3806, 0.522, 0.8063], ["C", "2i", 0.3862, 0.406, 0.7079], ["H", "2i", -0.012, 0.7664, 0.1086], ["H", "2i", 0.0952, 0.3978, 0.6031], ["H", "2i", 0.1287, 0.1148, 0.5229], ["H", "2i", 0.1457, 0.5896, 0.0502], ["H", "2i", 0.1478, 0.834, 0.2916], ["H", "2i", 0.29, 0.9778, 0.0143], ["H", "2i", 0.316, 0.5544, 0.5332], ["H", "2i", 0.3308, 0.8698, 0.4567], ["H", "2i", 0.3507, 0.2601, 0.4393], ["H", "2i", 0.3269, 0.2677, 0.7465], ["H", "2i", 0.3507, 0.4382, 0.8947], ["H", "2i", 0.3822, 0.9606, 0.2025], ["H", "2i", 0.453, 0.7977, 0.962], ["H", "2i", 0.4356, 0.6031, 0.3366], ["H", "2i", 0.453, 0.4046, 0.1999], ["H", "2i", 0.4613, 0.9804, 0.6359], ["O", "2i", 0.075, 0.2578, 0.0559], ["O", "2i", 0.2197, 0.9336, 0.8556]], "relaxed_in": "r²SCAN+rVV10", "starting_structure": "a measured one from the Crystallography Open Database"}, "values": {"refractive_index_at_long_wavelengths": 1.69, "electronic_permittivity": 2.86, "refractive_index_at_589_nm": 1.72, "refractive_index_at_589_nm_by_polarisation": {"at 47° from a": 1.6, "at 41° from b": 1.74, "at 18° from c": 1.8}, "birefringence_at_long_wavelengths": 0.181, "birefringence_at_589_nm": 0.2, "abbe_number": 32, "onset_of_direct_absorption_at_1_per_μm_eV": 3.81, "onset_above_band_gap_eV": 0.12, "onset_of_direct_absorption_at_10_per_μm_eV": 3.9, "direct_absorption_at_589_nm_per_μm": 0, "efficiency_of_an_ideal_solar_cell_0.5_μm_thick_by_direct_absorption_percent": 0.2}, "ground_state": {"method": "r²SCAN+rVV10", "program": "dft", "energy_above_hull_meV_per_atom": 210, "magnetic_order": "none"}, "notes_on_the_results": {"notes": ["Every transition is moved up by 0.93 eV, which makes the least direct gap 3.81 eV, as in HSE06. The band gap in HSE06 is 3.69 eV, and without phonons nothing is absorbed between the two.", "The transition across r²SCAN+rVV10's least direct gap, at a point near k = (0.04, −0.39, 0), is weak: its Kane energy 2|p|²/m is 0.11 eV, as a mean over polarisations. The first transition at that point whose mean Kane energy is 1 eV or more lies 2.51 eV higher. But absorption is strong just above that gap, so the transition across the least direct gap doesn't describe the edge.", "Some polarisation reaches 1 per μm at 3.81 eV, and at 3.99 eV all of them do, a spread of 0.17 eV. The first polarisation lies at 42° from a and the last at 34° from c, 81° apart.", "Up to 11 eV, the mean ε₂, smoothed by 0.1 eV, has peaks of 1.2 at 4.0 eV, 1.7 at 6.3 eV and 0.94 at 8.1 eV.", "The remaining notes are on the crystal's structure and ground state.", "Its volume ends 5% smaller than in the measured structure from which it began. The calculation leaves out thermal and zero-point expansion."]}, "run_times": {"this_property": ["HSE06 single point with band energies (62 atoms, 24 k-points, bands at 6 k-points): 19 s on 32 vCPUs (AMD EPYC).", "r²SCAN+rVV10 single point with independent-particle optics (62 atoms, 36 k-points, 18-point k-mesh for the optics, 212 bands, k·p interpolation between the k-points): 27 s on 16 vCPUs (AMD EPYC).", "r²SCAN+rVV10 single point with independent-particle optics (62 atoms, 36 k-points, 1 k-point for the optics, 82 empty bands): 17 s on 16 vCPUs (AMD EPYC).", "Together these used 22 vCPU-minutes."]}}